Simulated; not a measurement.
{"formula": "Nd4Ni3O8", "space_group": "I4/mmm", "property": "surface energy and band edges", "of": {"face": "(1 0 5)", "termination": "half a plane of Nd2O, with Ni at 0.28 Å beneath it as cut"}, "method": {"name": "r²SCAN+U (U = 2.4 eV on Ni) on a slab", "program": "our DFT code", "known_error": "Magnets with a gap are untested, and on ten faces of other crystals ionisation energies were on average 0.8 eV too low in r²SCAN and 0.4 eV off in HSE06, and up to 1.7 and 1.1 too low. No slab in those tests had a U."}, "notes": ["The slab was started in the crystal's magnetic order, and no other was tried at the face.", "The band edges are the crystal's own, and leave out the face's states in the gap.", "The moments are sizes, for each element's outermost atoms, however deep those lie. Each is within a sphere whose radius is about 0.4 of its atom's shortest bond, so a change in that bond at the face changes the value by that alone.", "The cut leaves half of one plane on each side, and a face that ends in a whole plane can have very different values.", "The band edges leave out the 4f levels of Nd, which may really lie in the gap and set the ionisation energy or the affinity.", "The slab is bare and stoichiometric. A learned potential (PET-OMat) chose its cut and starting positions, from which r²SCAN+U relaxed it, with its middle held. A reconstruction may have been missed.", "The remaining notes are on the crystal's structure and ground state.", "Nd is calculated as trivalent, with its 4f electrons held in the core, so their moment and levels are left out. Its PAW file is pslibrary's, regenerated with an added f projector that was set by agreement with VASP.", "In our tests on oxides, the gap in r²SCAN with a U missed measured ones by 0.5 eV on average, and was about as often too wide as too narrow.", "r²SCAN+U can choose the wrong magnetic order, or give one to a crystal that really has none."], "caution": "Some of these results are doubtful; see the notes after them.", "values": {"surface_energy_J_per_m2": 1.29, "ionisation_energy_eV": 3.79, "electron_affinity_eV": 2.79, "gap_at_face_eV": 0.43, "filled_surface_states_above_valence_top_eV": 0.57, "tensile_surface_stress_averaged_over_directions_N_per_m": 1.0, "outer_atoms_move_out_from_slab_middle_A": {"Nd": -0.06, "O": -0.04}, "moment_within_spheres_of_topmost_atoms_μB": {"Ni": 0.89}, "their_moment_within_spheres_in_the_crystal_μB": {"Ni": 1.24}}, "structure": {"cell": {"a": 3.981, "c": 25.025}, "sites": [["Nd", "4e", 0, 0, 0.2987], ["Nd", "4e", 0, 0, 0.4337], ["Ni", "2a", 0, 0, 0], ["Ni", "4e", 0, 0, 0.1192], ["O", "4c", 0, 0.5, 0], ["O", "4d", 0, 0.5, 0.25], ["O", "8g", 0, 0.5, 0.1255]], "relaxed_in": "r²SCAN+U (U = 2.4 eV on Ni)", "starting_structure": "a measured one from the Crystallography Open Database", "slab": {"atoms": 180, "thickness_A": 18.7, "surface_cell": {"a": 7.96, "b": 16.11, "gamma": 97.1}}}, "ground_state": {"method": "r²SCAN+U", "program": "our DFT code", "energy_above_hull_meV_per_atom": 134, "magnetic_order_without_4f_moments": "antiferromagnetic"}, "notes_on_the_results": {"notes": ["Relaxing moves O atoms by up to 2.0 Å, so the values are of a face that has rearranged, and may no longer end as it was cut.", "A calculation of the band edges in HSE06 failed.", "The surface stress isn't converged with thickness: a thinner slab gives 0.5 N/m.", "The cut breaks 22.0 Nd–O (2.33 to 2.75 Å) and 4.7 Ni–O (1.99 to 2.00 Å) bonds per nm², besides 6.3 Nd–Ni (3.11 Å) contacts, for the two new faces together.", "In the slab's middle, the orbitals that have a U started from the crystal's own filling. Near its faces they went on from a thinner slab's, which had started from that too. The free atoms were slightly shaken. Some or all of the outer Ni ions ended in another filling than the crystal's. The outer ions' other fillings weren't searched, and one may lie lower.", "Another cut of this face gives 1.19 J/m², as the mean of its two sides.", "Another cut of this face, which the learned potential puts about as low or lower, wasn't calculated to the end or failed a check.", "The remaining notes are on the crystal's structure and ground state.", "The lowest calculated mixture of competing phases rests on the fitted energy of Ni, with which that metal's compounds are usually off by 0.1 eV for each of its atoms, and seldom by over 0.3. Alloys and other metal-rich compounds of Ni are left out in r²SCAN+U, and one of them might lower the mixture."]}, "run_times": {"this_property": ["The learned potential PET-OMat, first guess at the structure, which DFT may not use (30 atoms): 10 s on 4 vCPUs (Intel Xeon).", "The learned potential PET-OMat, screening and relaxations of candidate slabs, 6 runs: from 9 s (at most 96 atoms) to 3.7 min (at most 200 atoms, 5 faces) on 16 vCPUs, summing to 13 min.", "Our DFT code, r²SCAN+U single point, 30 runs (spin-polarised): from 25 s (30 atoms, 75 k-points) to 35 min (180 atoms, 8 k-points, cell with vacuum) on 16 vCPUs, summing to 3.8 h.", "Our DFT code, r²SCAN+U single point, 3 runs (spin-polarised, cell with vacuum): from 33 min (150 atoms, 35 k-points) to 3.0 h (180 atoms, 28 k-points) on 32 vCPUs (AMD EPYC), summing to 4.1 h.", "Our DFT code, r²SCAN+U relaxation in a fixed cell, 13 runs (spin-polarised): from 90 s (30 atoms, 75 k-points, 7 steps) to 31 min (120 atoms, 6 k-points, cell with vacuum, 10 steps) on 16 vCPUs, summing to 2.1 h.", "Our DFT code, r²SCAN+U relaxation in a fixed cell, 2 runs (180 atoms, 6 k-points, spin-polarised, cell with vacuum): 8.9 min (7 steps) and 16 min (10 steps) on 32 vCPUs (AMD EPYC).", "Our DFT code, r²SCAN+U single point with band energies, 7 runs (spin-polarised): from 17 s (30 atoms, 60 k-points, bands at 1 k-point) to 29 min (180 atoms, 8 k-points, bands at 17 k-points, cell with vacuum) on 16 vCPUs (AMD EPYC), summing to 2.0 h.", "Our DFT code, r²SCAN+U single point with band energies (30 atoms, 20 k-points, bands at 1 k-point, spin-polarised): 35 s on 4 vCPUs (AMD EPYC).", "Our DFT code, HSE06 single point with band energies (30 atoms, 20 k-points, bands at 2 k-points, spin-polarised): 13 min on 16 vCPUs (AMD EPYC).", "Our DFT code, HSE06 single point, with its SCF unconverged, 10 runs (spin-polarised, cell with vacuum): from 28 min to 2.8 h (both of those: 90 atoms, 6 k-points) on 32 vCPUs, summing to 9.7 h.", "Our DFT code, HSE06 single point (30 atoms, 9 k-points, spin-polarised, cell with vacuum): 16 min on 16 vCPUs (AMD EPYC).", "Together these used 592 vCPU-hours.", "These runs were for 8 cuts of its faces together."]}}